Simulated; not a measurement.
{"formula": "Mg2Sn2AsP3", "space_group": "C2", "property": "refractive index and optical absorption", "method": {"name": "r²SCAN+rVV10 by independent particles, moved to HSE06's gap, without excitons, local fields, phonons or spin–orbit coupling", "program": "dft", "known_error": "In our tests on 54 crystals with direct gaps over 1.2 eV, it missed the refractive index measured below the gap by 3% on average, while Abbe numbers were about a quarter too high, and absorption near the edge was often only half the measured."}, "notes": ["The onsets share the error of HSE06's gap. In our tests on 150 semiconductors to which it gave 1 to 4 eV, HSE06 missed the measured gap by 0.3 eV on average, and was up to about 1 eV too narrow in ionic ones.", "The remaining notes are on the crystal's structure and ground state.", "The gap in r²SCAN+rVV10 is typically 20 to 30% too narrow, by our tests."], "caution": "Some of these results are doubtful; see the notes after them.", "values": {"refractive_index_at_long_wavelengths": 2.91, "electronic_permittivity": 8.44, "refractive_index_at_589_nm": 3.42, "refractive_index_at_589_nm_by_polarisation": {"at 5° from c": 3.4, "along b": 3.41, "nearly perpendicular to the bc plane": 3.46}, "birefringence_at_long_wavelengths": 0.04, "birefringence_at_589_nm": 0.059, "abbe_number": null, "onset_of_direct_absorption_at_1_per_μm_eV": 2.02, "onset_above_band_gap_eV": 0.1, "onset_of_direct_absorption_at_10_per_μm_eV": 2.68, "direct_absorption_at_589_nm_per_μm": 2.2, "efficiency_of_an_ideal_solar_cell_0.5_μm_thick_by_direct_absorption_percent": 21.4}, "structure": {"cell": {"a": 12.979, "b": 5.913, "c": 5.95, "beta": 117.09}, "sites": [["Mg", "4c", 0.129, 0, 0.871], ["Sn", "4c", 0.1257, 0.4898, 0.3791], ["As", "2a", 0, 0.7482, 0], ["P", "2b", 0, 0.2455, 0.5], ["P", "4c", 0.2497, 0.2421, 0.2556]], "relaxed_in": "r²SCAN+rVV10", "starting_structure": "a calculated one from the Open Quantum Materials Database"}, "ground_state": {"method": "r²SCAN+rVV10", "program": "dft", "energy_above_hull_meV_per_atom": 2, "magnetic_order": "none"}, "notes_on_the_results": {"notes": ["Every transition is moved up by 0.34 eV, which makes the least direct gap 1.92 eV, as in HSE06. That is also its band gap.", "The transition across r²SCAN+rVV10's least direct gap, at Γ, is allowed: its Kane energy 2|p|²/m is 3.7 eV, as a mean over polarisations. Another strong transition lies only 0.10 eV higher, and isn't counted.", "Some polarisation reaches 1 per μm at 1.95 eV, and at 2.06 eV all of them do, a spread of 0.11 eV.", "Up to 9 eV, the mean ε₂, smoothed, has peaks of 9.7 at 3.0 eV and 15 at 4.9 eV.", "Light of 589 nm lies above the direct gap, so the index there is the real part of a complex one, which we haven't tested and which can change fast with the wavelength. The mean index rises by 0.4529 from 656 to 486 nm, for an Abbe number of 5.4, which doesn't count, since the crystal absorbs at or near those wavelengths.", "Sunlight (AM1.5G) offers 16.6 mA/cm² above the band gap of 1.92 eV, of which a film 500 nm thick on a mirror, with no reflection at its front, absorbs 14.4. With only the radiative loss of a perfect absorber with that gap, a film's efficiency would be 21.4%."]}, "run_times": {"this_property": ["HSE06 single point with band energies (8 atoms, 48 k-points, bands at 2 k-points): 62 s on 16 vCPUs (Intel Xeon).", "r²SCAN+rVV10 single point with independent-particle optics, 2 runs (8 atoms, 75 k-points): 27 s (1 k-point for the optics, 15 empty bands) and 4.5 min (38 empty bands) on 4 vCPUs (AMD EPYC).", "Together these used 36 vCPU-minutes."]}}